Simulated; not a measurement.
{"formula": "CsRb2LiBr4", "space_group": "Cmcm", "property": "effective masses", "method": {"name": "r²SCAN+rVV10 without spin–orbit coupling or phonons, as the bare bands' conductivity masses, averaged over each edge's carriers at 300 K", "program": "The DFT code and BoltzTraP2 26.3.1", "known_error": "We have no test on bands as narrow as its holes', whose masses depend strongly on the functional, and whose real carriers often hop as small polarons, while in our tests the electrons' masses of 12 semiconductors were 8% off HSE06's."}, "notes": ["A carrier's mass is the harmonic mean over directions.", "The distance to the next band is the least at one k-point, among the states within 0.1 eV of the edge.", "Values are capped at 50 mₑ. A heavier mass is only rough, and the interpolation's noise can make it far too light.", "The remaining notes are on the crystal's structure and ground state.", "The gap of a halide in r²SCAN+rVV10 is typically 25 to 35% too narrow, by our tests."], "structure": {"cell": {"a": 4.648, "b": 15.834, "c": 16.524}, "sites": [["Cs", "4c", 0, 0.0976, 0.25], ["Rb", "8f", 0, 0.3624, 0.0506], ["Li", "4c", 0, 0.8268, 0.25], ["Br", "4a", 0, 0, 0], ["Br", "4c", 0, 0.4125, 0.25], ["Br", "8f", 0, 0.2708, 0.632]], "relaxed_in": "r²SCAN+rVV10", "starting_structure": "a calculated one from the Alexandria database"}, "values": {"electron_mass_mₑ": 0.4, "electron_masses_by_direction_mₑ": {"along a": 0.39, "along c": 0.4, "along b": 0.41}, "electron_density_of_states_mass_mₑ": 0.39, "effective_density_of_conduction_states_at_300_K_per_cm3": 6.2e+18, "conduction_bottom_at": "Γ", "distance_to_the_next_conduction_band_eV": 0.59, "hole_mass_mₑ": 6.0, "hole_masses_by_direction_mₑ": {"along a": 2.1, "along b": 38, "along c": "over 50"}, "hole_density_of_states_mass_mₑ": 8.2, "effective_density_of_valence_states_at_300_K_per_cm3": 5.9e+20, "valence_top_at": "Γ", "distance_to_the_next_valence_band_eV": 0.0}, "ground_state": {"method": "r²SCAN+rVV10", "program": "dft", "energy_above_hull_meV_per_atom": 34, "magnetic_order": "none"}, "notes_on_the_results": {"notes": ["Holes, whose edge lies at Γ: 2.11 mₑ along a, 37.9 along b and 350 along c, with a harmonic mean of 5.95. Their density-of-states mass, with all bands and valleys, is 8.24 mₑ. Two bands meet at the edge, to within 5 meV."]}, "run_times": {"this_property": ["r²SCAN+rVV10 single point with band energies, 6 runs (16 atoms, 20 k-points): from 9 s (bands at 28 k-points) to 33 s (bands at 320 k-points) on 16 vCPUs (Intel Xeon), summing to 2.3 min.", "BoltzTraP2, band interpolation and Boltzmann transport (16 atoms, 13 bands, 268 irreducible k-points): 7 s on 4 vCPUs (Intel Xeon).", "Together these used 37 vCPU-minutes."]}}